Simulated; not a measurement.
{"formula": "Lu2SiO5", "space_group": "C2/c", "property": "point defect", "of": {"defect": "P on Si's site"}, "method": {"name": "DD-RSH-CAM supercell at one k-point, with the atoms held where r²SCAN left them after a search in PBEsol, and corrected for its size", "program": "VASP 6.6.1, with our DFT code for the band gap and the permittivities, and pydefect 0.10.1 for the correction", "known_error": "Seventeen donors' levels were 0.19 eV from measured ones on average, but the six deeper than 0.1 eV were 0.4 off and the worst 1.7."}, "notes": ["Charges from +1 to −1 were calculated, in a supercell of 96 atoms whose images lie 10.2 Å apart. There, at one mean-value k-point, away from Γ, VASP relaxed twelve defect structures with PBEsol, and then, with r²SCAN, the best at each charge that the defect held. A relaxation stops, often at its first step in the second functional, once it is predicted to gain under 4 meV more in the first or 8 meV in the second, and that gain is counted. One that runs out of steps may have up to 50 meV left. The size correction (after Kumagai and Oba) uses a static permittivity of 9.4 to 12.2 by axis.", "Only the nearest neighbours are listed, so longer bonds may be left out.", "In our tests on nine oxides of Zn, Cd or main-group metals, DD-RSH-CAM's gap was always wider than the measured one, by 0.7 eV on average. So this gap may be too wide, and levels may lie nearer one edge or both than is given.", "The remaining notes are on the crystal's structure and ground state.", "The gap in r²SCAN is typically 20 to 30% too narrow, by our tests."], "caution": "Some of these results are doubtful; see the notes after them.", "structure": {"cell": {"a": 14.256, "b": 6.641, "c": 10.225, "beta": 122.16}, "sites": [["Lu", "8f", 0.0371, 0.2438, 0.4675], ["Lu", "8f", 0.1408, 0.1225, 0.8371], ["Si", "8f", 0.1823, 0.4076, 0.3067], ["O", "8f", 0.0177, 0.0969, 0.8976], ["O", "8f", 0.0889, 0.4918, 0.1367], ["O", "8f", 0.1203, 0.2108, 0.325], ["O", "8f", 0.2018, 0.1502, 0.6769], ["O", "8f", 0.202, 0.4281, 0.9367]], "relaxed_in": "r²SCAN", "starting_structure": "a measured one from the Crystallography Open Database"}, "values": {"host_band_gap_eV": 8.03, "stable_charges": null, "transition_levels": [{"charges": "+1/-1", "above_valence_band_eV": null, "below_conduction_band_eV": null}]}, "ground_state": {"method": "r²SCAN", "program": "our DFT code", "energy_above_hull_meV_per_atom": 0, "magnetic_order": "none"}, "notes_on_the_results": {"notes": ["VASP then ran DD-RSH-CAM on two of the defect's structures and on the perfect cell, with the atoms held. Those are the states that were stable in r²SCAN or might become so, and the hybrid hasn't tested any other charge. The valence-band top is the perfect cell's highest level, moved by r²SCAN's step from its k-point to the true top, and the gap of 8.0 eV is DD-RSH-CAM's by our DFT code. DD-RSH-CAM's share of exact exchange falls from 100% at short range to 30% at long range, which is the inverse of the crystal's electronic permittivity, and is half way between at 0.3 Å.", "As the Fermi level rises through the gap, the defect's charge seems to go from +1 to −1. (+1/−1) isn't settled: at a charge of 0, the search for a trapped electron found only one that has at most a quarter of its orbital on any one atom, and whose depth this method can't give. Such a carrier can still be a small polaron that one atom shares with its neighbours. By r²SCAN or r²SCAN+rVV10, with the self-interaction taken out, most that we examined had over two thirds of their orbital on seven atoms. Whatever that state's energy, the charges +1 and −1 cross 7.00 eV above the valence-band top and 1.03 eV below the conduction-band bottom, so the donor level is at least that deep. The charge of −1 may not be stable at all, since the state at a charge of 0 may lie lower.", "Counting from the valence-band top, the study from r²SCAN's energies, in HSE06's gap of 6.3 eV, has (+1/−1) unsettled at 5.25 eV.", "At a charge of +1, it has 4 O at 1.53 to 1.55 Å, where Si had 4 O at 1.62 to 1.64 Å. At a charge of −1, it has 3 O at 1.58 to 1.62 Å, where Si had 4 O at 1.62 to 1.64 Å (of which 1 O is now 3.04 Å away), and lies 0.9 Å off the site, and one O atom has moved 0.8 Å away from the defect's site.", "At a charge of −1, DD-RSH-CAM leaves a force of 0.8 eV/Å, net of any in the perfect cell, on an atom, so that state might gain up to some tenths of an eV by relaxing.", "The remaining notes are on the crystal's structure and ground state.", "An estimate puts this formula's other structure higher. It rests on a stored DFT result in our DFT code's r²SCAN."]}, "run_times": {"this_property": ["Our DFT code, r²SCAN DFPT permittivity and Born charges with their ground state (32 atoms, 30 k-points, further k-points of its own for the field's response): 50 s on 16 vCPUs (AMD EPYC).", "Our DFT code, RPA@r²SCAN dielectric matrix at one q-point with its ground state (32 atoms, 3 k-points, 1,709 empty bands, 150 eV screening cutoff): 61 s on 16 vCPUs (AMD EPYC).", "Our DFT code, DD-RSH-CAM single point (32 atoms, 16 k-points): 2.3 min on 16 vCPUs (AMD EPYC).", "Our DFT code, r²SCAN single point (32 atoms, 30 k-points): 24 s on 4 vCPUs (AMD EPYC).", "Our DFT code, HSE06 single point (32 atoms, 16 k-points): 1.9 min on 16 vCPUs (AMD EPYC).", "Our DFT code, r²SCAN single point with band energies (32 atoms, 60 k-points, bands at 4 k-points): 16 s on 16 vCPUs (AMD EPYC).", "Our DFT code, r²SCAN DFPT Γ-point phonons, permittivity and Born charges with their ground state (32 atoms, 30 k-points, further k-points of its own for the field's response): 1.9 min on 16 vCPUs (AMD EPYC).", "pydefect, finite-size charge corrections, 21 runs: 2 to 7 s each on 4 vCPUs, summing to 58 s.", "Its runs, timed or not, include those on the perfect crystal, and the semilocal search for the defect's structures."]}}